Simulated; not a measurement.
{"material": "Ti₂N on Si(111)", "family": "metallic compounds on silicon and germanium", "design": {"semiconductor": "Si", "face": "(111)", "contact": "Ti2N"}, "name": "Ti₂N on Si(111)", "semiconductor": "Si", "semiconductor_face": "(111)", "contact": "Ti2N", "contact_structure": "relaxed from COD 1100031", "contact_space_group": "P4_2/mnm", "spin": "none, so any magnetic order is left out", "terminating_element": null, "segregated_element": null, "method": "Periodic cells of alternating semiconductor and contact, each with two interfaces and its own orientation of the contact, which takes the strain. The learned potential PET-MAD chose each cell's endings and arrangement. Our DFT code then relaxed all but the semiconductor's middle in r²SCAN (PAW, 480 eV). A barrier joins r²SCAN's Fermi level to the bulk's HSE06 band edges through the electrostatic potential in that middle, with spin–orbit coupling in the valence edge. It and the interface energy are means of the cell's two interfaces. The interface energy is against the bulk semiconductor and the strained contact, whose strain energy is the learned potential's, at the chemical potentials given, which are in the middle of any range that is left free, and against the pure element for any added atoms. That with no reservoir has each cell at the potentials that favour it least, of those that the two crystals allow. A relaxation has settled once its forces are under 0.12 eV/Å and the next step promises under 0.03 eV, or once they are under 0.35 eV/Å and two steps have gained under 0.03 eV.", "check_against_measurements": {"summary": "This method failed its comparison with measurements on such contacts. Against published barriers of 12 compound contacts on Si and Ge, half of them sputtered nitrides and most with one reading, it was 0.30 eV off (root mean square). The difference between two contacts was 0.36 eV off, which is worse than the 0.26 eV of predicting none, and had the right sign in only 7 of 18 pairs that differ by 0.2 eV or more. Three of the nitrides, including the worst miss, had an amorphous layer at the interface, which the calculation lacks, but it fails without them too. SiGe and interface energies are unchecked. So these values are this method's, and aren't known to be a real contact's.", "properties": {}}, "notes": ["every interface is clean and at 0 K; the search lets the outer 3 to 4 Å of each crystal mix, which for a reactive metal can take up most or all of the contact, as that may be only 11 Å thick", "the search is short and can miss the lowest arrangement, and the barriers have no image lowering or band bending", "the k-mesh is shifted to leave out the zone's centre, so states at a band's very edge aren't sampled; a negative barrier means that the Fermi level lies in the band, and its size is rough", "VASP supplied the band edges' small steps from the k-mesh to the true extrema, and the spin–orbit shift"], "caution": "Some of these results are doubtful; see the notes after them.", "electron_barrier_eV": 0.41, "hole_barrier_eV": 0.71, "hse06_band_gap_eV": 1.12, "interface_energy_J_per_m2": 0.98, "interface_energy_with_no_reservoir_J_per_m2": 1.87, "values_are": "means over the cells", "cells_without_a_result": 0, "barrier_standard_error_eV": 0.1, "barrier_standard_error_is": "from the 0.14 eV by which such a contact's cells usually scatter", "chemical_potentials_against_the_elements_eV": {"Si": 0.0, "Ti": -1.1, "N": -2.2}, "cells": [{"contact_face": "(110)", "contact_strains_percent": [1.8, -4.5], "area_angstrom2": 102.5, "formula": "N33Si113Ti70", "electron_barrier_eV": 0.49, "hole_barrier_eV": 0.63, "interface_energy_J_per_m2": 0.56, "k_mesh": [4, 2, 1], "largest_force_eV_per_angstrom": 0.039, "relaxation_settled": true, "thickest_mixed_layer_angstrom": 0.0, "contact_atoms": 103, "contact_atoms_over_3.6_angstrom_from_the_semiconductors": 46, "structure_from_the_learned_potential": {"lattice_angstrom": [[0.0, 6.662, 0.0], [-15.386, 0.0, 0.0], [0.181, -0.092, 33.633]], "species": ["Ti", "N", "N", "N", "N", "N", "Ti", "N", "Ti", "N", "Ti", "Ti", "N", "N", "N", "Ti", "Ti", "Ti", "Ti", "Ti", "Ti", "Ti", "Ti", "Ti", "Ti", "N", "Ti", "Ti", "Ti", "Ti", "Ti", "Si", "Si", "Si", "Si", "Si", "Si", "Si", "Si", "Si", "Si", "Si", "Si", "Si", "Si", "Si", "Si", "Si", "Si", "Si", "Si", "Si", "Si", "Si", "Si", "Si", "Si", "Si", "Si", "Si", "Si", "Si", "Si", "Si", "Si", "Si", "Si", "Si", "Si", "Si", "Si", "Si", "Si", "Si", "Si", "Si", "Si", "Si", "Si", "Si", "Si", "Si", "Si", "Si", "Si", "Si", "Si", "Si", "Si", "Si", "Si", "Si", "Si", "Si", "Si", "Si", "Si", "Si", "Si", "Si", "Si", "Si", "Si", "Si", "Si", "Si", "Si", "Si", "Si", "Si", "Si", "Si", "Si", "Si", "Si", "Si", "Si", "Si", "Si", "Si", "Si", "Si", "Si", "Si", "Si", "Si", "Si", "Si", "Si", "Si", "Si", "Si", "Si", "Si", "Si", "Si", "Si", "Si", "Si", "Si", "Si", "Si", "Si", "Si", "Ti", "Ti", "Ti", "Ti", "Ti", "N", "N", "Ti", "Ti", "Ti", "Ti", "Ti", "Ti", "Ti", "N", "Ti", "Ti", "Ti", "Ti", "N", "N", "N", "N", "Ti", "Ti", "N", "N", "N", "N", "N", "Ti", "Ti", "Ti", "Ti", "Ti", "Ti", "Ti", "Ti", "Ti", "Ti", "Ti", "Ti", "N", "N", "N", "N", "N", "Ti", "Ti", "Ti", "Ti", "Ti", "N", "N", "N", "N", "N", "Ti", "Ti", "Ti", "Ti", "Ti", "Ti", "Ti", "Ti", "Ti", "Ti", "Ti", "Ti", "Ti", "Ti", "Ti"], "cartesian_positions_angstrom": [[-15.373, 3.701, -13.487], [-15.367, 1.695, -13.453], [-9.244, 1.747, -13.387], [-6.132, 1.746, -13.37], [-12.329, 1.731, -13.361], [-3.031, 1.73, -13.332], [-12.284, 3.708, -13.361], [-7.688, 5.079, -13.313], [-9.237, 6.429, -13.33], [-13.84, 5.049, -13.326], [-6.14, 6.428, -13.31], [-3.075, 3.708, -13.327], [-1.517, 5.053, -13.306], [-10.78, 5.084, -13.297], [-4.589, 5.083, -13.26], [-15.366, 6.41, -13.293], [-9.247, 3.727, -13.303], [-6.127, 3.725, -13.285], [-12.332, 6.418, -13.273], [-3.031, 6.417, -13.24], [-7.695, 1.78, -11.957], [-10.788, 1.678, -11.909], [-4.587, 1.686, -11.88], [-13.931, 1.892, -11.892], [-1.41, 1.877, -11.866], [-15.366, 3.362, -11.423], [-13.933, 4.734, -11.28], [-7.7, 5.051, -11.268], [-1.398, 4.761, -11.262], [-10.769, 5.171, -11.216], [-4.609, 5.161, -11.177], [-2.835, 0.188, -10.533], [-12.546, 0.186, -10.54], [-15.31, 0.137, -10.519], [-6.259, 0.266, -10.526], [-3.14, 3.204, -10.48], [-9.138, 0.271, -10.534], [-12.188, 3.197, -10.477], [-6.151, 3.205, -10.47], [-9.255, 3.205, -10.467], [-7.685, 6.619, -8.376], [-13.377, 3.334, -8.344], [-1.986, 3.334, -8.336], [-11.585, 6.641, -8.319], [-3.791, 6.638, -8.316], [-15.376, 0.024, -8.189], [-5.796, 3.334, -8.169], [-9.577, 3.333, -8.163], [-15.375, 4.421, -7.544], [-5.748, 1.085, -7.505], [-9.624, 1.083, -7.507], [-1.92, 1.131, -7.456], [-13.452, 1.136, -7.454], [-11.528, 4.448, -7.447], [-3.844, 4.445, -7.448], [-7.686, 4.462, -7.419], [-5.77, 1.11, -5.104], [-7.693, 4.442, -5.104], [-1.923, 1.11, -5.104], [-3.846, 4.442, -5.104], [-13.462, 1.11, -5.104], [0.0, 4.442, -5.104], [-9.616, 1.11, -5.104], [-11.539, 4.442, -5.104], [-3.846, 2.221, -4.318], [-5.77, 5.552, -4.318], [0.0, 2.221, -4.318], [-1.923, 5.552, -4.318], [-11.539, 2.221, -4.318], [-13.462, 5.552, -4.318], [-7.693, 2.221, -4.318], [-9.616, 5.552, -4.318], [-3.846, 2.221, -1.963], [-5.77, 5.552, -1.963], [0.0, 2.221, -1.963], [-1.923, 5.552, -1.963], [-11.539, 2.221, -1.963], [-13.462, 5.552, -1.963], [-7.693, 2.221, -1.963], [-9.616, 5.552, -1.963], [-1.923, 3.331, -1.178], [-3.846, 0.0, -1.178], [-13.462, 3.331, -1.178], [0.0, 6.662, -1.178], [-9.616, 3.331, -1.178], [-11.539, 6.662, -1.178], [-5.77, 3.331, -1.178], [-7.693, 6.662, -1.178], [-1.923, 3.331, 1.178], [-3.846, 6.662, 1.178], [-13.462, 3.331, 1.178], [0.0, 6.662, 1.178], [-9.616, 3.331, 1.178], [-11.539, 6.662, 1.178], [-5.77, 3.331, 1.178], [-7.693, 6.662, 1.178], [0.0, 4.442, 1.963], [-1.923, 1.11, 1.963], [-11.539, 4.442, 1.963], [-13.462, 1.11, 1.963], [-7.693, 4.442, 1.963], [-9.616, 1.11, 1.963], [-3.846, 4.442, 1.963], [-5.77, 1.11, 1.963], [0.0, 4.442, 4.318], [-1.923, 1.11, 4.318], [-11.539, 4.442, 4.318], [-13.462, 1.11, 4.318], [-7.693, 4.442, 4.318], [-9.616, 1.11, 4.318], [-3.846, 4.442, 4.318], [-5.77, 1.11, 4.318], [-13.462, 5.552, 5.104], [0.0, 2.221, 5.104], [-9.616, 5.552, 5.104], [-11.539, 2.221, 5.104], [-5.77, 5.552, 5.104], [-7.693, 2.221, 5.104], [-1.923, 5.552, 5.104], [-3.846, 2.221, 5.104], [-13.474, 5.522, 7.417], [-7.693, 2.191, 7.434], [-1.943, 5.534, 7.44], [-9.655, 5.555, 7.45], [-3.831, 2.207, 7.471], [-11.511, 2.224, 7.49], [-15.382, 2.248, 7.531], [-5.78, 5.577, 7.538], [-15.386, 6.653, 8.145], [-5.783, 3.311, 8.164], [-11.614, 6.647, 8.25], [-9.561, 3.348, 8.253], [-7.791, 6.657, 8.328], [-13.414, 3.355, 8.345], [-3.781, 6.661, 8.353], [-1.963, 3.357, 8.359], [-12.112, 3.135, 10.415], [-9.027, 0.23, 10.416], [-15.281, 0.069, 10.469], [-5.905, 3.271, 10.485], [-3.174, 3.203, 10.498], [-2.617, 0.145, 10.497], [-12.353, 0.119, 10.492], [-8.791, 3.232, 10.495], [-10.575, 5.013, 11.082], [-13.834, 4.684, 11.2], [-1.307, 4.674, 11.236], [-4.478, 5.33, 11.237], [-7.329, 5.326, 11.217], [-15.256, 3.296, 11.357], [-5.908, 6.715, 11.375], [-1.301, 1.846, 11.834], [-10.576, 1.673, 11.791], [-13.807, 1.808, 11.8], [-4.483, 1.503, 11.852], [-7.355, 1.539, 11.838], [-12.14, 6.352, 13.159], [-9.017, 3.664, 13.159], [-10.578, 5.009, 13.177], [-15.219, 6.343, 13.251], [-5.942, 3.671, 13.257], [-2.852, 6.366, 13.292], [-2.93, 3.651, 13.28], [-13.675, 4.987, 13.239], [-1.362, 4.982, 13.28], [-4.416, 5.034, 13.289], [-7.485, 5.027, 13.258], [-9.047, 6.372, 13.27], [-12.109, 3.645, 13.251], [-12.144, 1.669, 13.256], [-2.89, 1.678, 13.298], [-9.01, 1.685, 13.271], [-15.214, 1.629, 13.385], [-5.946, 1.72, 13.407], [-15.212, 3.634, 13.424], [-5.949, 6.377, 13.447], [-10.578, 1.683, 14.693], [-13.628, 1.638, 14.72], [-1.378, 1.655, 14.754], [-4.397, 1.715, 14.767], [-7.527, 1.725, 14.744], [-10.577, 4.996, 15.289], [-13.65, 5.028, 15.321], [-1.354, 5.013, 15.359], [-4.427, 4.974, 15.373], [-7.507, 4.964, 15.342], [-9.051, 4.989, 16.779], [-12.104, 5.004, 16.765], [-15.189, 5.009, 16.786], [-2.891, 4.999, 16.815], [-5.968, 4.987, 16.816], [-9.047, 0.308, 16.763], [-12.106, 0.32, 16.758], [-15.19, 0.318, 16.77], [-2.891, 0.316, 16.785], [-5.964, 0.305, 16.79], [-10.577, 1.67, 16.764], [-13.654, 1.677, 16.769], [-1.342, 1.674, 16.797], [-4.43, 1.668, 16.817], [-7.504, 1.66, 16.794], [-9.047, 3.014, 16.803], [-12.111, 3.025, 16.769], [-15.19, 3.029, 16.789], [-2.884, 3.02, 16.828], [-5.966, 3.015, 16.837], [-10.583, 5.007, 18.239], [-13.646, 5.026, 18.222], [-1.346, 5.029, 18.245], [-4.424, 5.008, 18.279], [-7.51, 4.993, 18.257], [-10.592, 1.648, 18.835], [-13.628, 1.612, 18.818], [-1.368, 1.609, 18.841], [-4.412, 1.644, 18.87], [-7.506, 1.658, 18.847]]}, "structure_relaxed_in_r2scan": {"lattice_angstrom": [[0.0, 6.662, 0.0], [-15.386, 0.0, 0.0], [0.19, -0.071, 33.65]], "species": ["Ti", "N", "N", "N", "N", "N", "Ti", "N", "Ti", "N", "Ti", "Ti", "N", "N", "N", "Ti", "Ti", "Ti", "Ti", "Ti", "Ti", "Ti", "Ti", "Ti", "Ti", "N", "Ti", "Ti", "Ti", "Ti", "Ti", "Si", "Si", "Si", "Si", "Si", "Si", "Si", "Si", "Si", "Si", "Si", "Si", "Si", "Si", "Si", "Si", "Si", "Si", "Si", "Si", "Si", "Si", "Si", "Si", "Si", "Si", "Si", "Si", "Si", "Si", "Si", "Si", "Si", "Si", "Si", "Si", "Si", "Si", "Si", "Si", "Si", "Si", "Si", "Si", "Si", "Si", "Si", "Si", "Si", "Si", "Si", "Si", "Si", "Si", "Si", "Si", "Si", "Si", "Si", "Si", "Si", "Si", "Si", "Si", "Si", "Si", "Si", "Si", "Si", "Si", "Si", "Si", "Si", "Si", "Si", "Si", "Si", "Si", "Si", "Si", "Si", "Si", "Si", "Si", "Si", "Si", "Si", "Si", "Si", "Si", "Si", "Si", "Si", "Si", "Si", "Si", "Si", "Si", "Si", "Si", "Si", "Si", "Si", "Si", "Si", "Si", "Si", "Si", "Si", "Si", "Si", "Si", "Si", "Ti", "Ti", "Ti", "Ti", "Ti", "N", "N", "Ti", "Ti", "Ti", "Ti", "Ti", "Ti", "Ti", "N", "Ti", "Ti", "Ti", "Ti", "N", "N", "N", "N", "Ti", "Ti", "N", "N", "N", "N", "N", "Ti", "Ti", "Ti", "Ti", "Ti", "Ti", "Ti", "Ti", "Ti", "Ti", "Ti", "Ti", "N", "N", "N", "N", "N", "Ti", "Ti", "Ti", "Ti", "Ti", "N", "N", "N", "N", "N", "Ti", "Ti", "Ti", "Ti", "Ti", "Ti", "Ti", "Ti", "Ti", "Ti", "Ti", "Ti", "Ti", "Ti", "Ti"], "cartesian_positions_angstrom": [[-15.376, 3.699, -13.502], [-15.369, 1.695, -13.453], [-9.257, 1.722, -13.373], [-6.144, 1.718, -13.346], [-12.346, 1.719, -13.381], [-3.021, 1.717, -13.328], [-12.286, 3.693, -13.377], [-7.696, 5.063, -13.251], [-9.246, 6.408, -13.274], [-13.845, 5.025, -13.349], [-6.142, 6.407, -13.23], [-3.081, 3.691, -13.308], [-1.519, 5.032, -13.313], [-10.792, 5.07, -13.299], [-4.592, 5.062, -13.227], [-15.362, 6.404, -13.31], [-9.258, 3.7, -13.262], [-6.14, 3.696, -13.23], [-12.357, 6.408, -13.287], [-3.024, 6.406, -13.229], [-7.715, 1.795, -11.908], [-10.843, 1.66, -11.914], [-4.551, 1.681, -11.859], [-13.943, 1.88, -11.907], [-1.379, 1.853, -11.86], [-15.37, 3.362, -11.444], [-13.942, 4.742, -11.331], [-7.722, 5.008, -11.208], [-1.373, 4.79, -11.302], [-10.833, 5.168, -11.251], [-4.565, 5.129, -11.181], [-2.795, 0.185, -10.536], [-12.62, 0.178, -10.547], [-15.263, 0.128, -10.482], [-6.205, 0.233, -10.553], [-3.083, 3.194, -10.458], [-9.216, 0.246, -10.562], [-12.215, 3.193, -10.46], [-6.112, 3.176, -10.479], [-9.378, 3.182, -10.472], [-7.692, 6.634, -8.441], [-13.386, 3.316, -8.323], [-1.977, 3.321, -8.311], [-11.564, 6.641, -8.349], [-3.819, 6.645, -8.343], [-15.378, 0.037, -8.153], [-5.796, 3.342, -8.171], [-9.581, 3.331, -8.155], [-15.373, 4.429, -7.538], [-5.764, 1.087, -7.497], [-9.619, 1.082, -7.493], [-1.937, 1.117, -7.446], [-13.435, 1.119, -7.441], [-11.529, 4.449, -7.453], [-3.844, 4.45, -7.456], [-7.689, 4.472, -7.43], [-5.77, 1.11, -5.104], [-7.693, 4.442, -5.104], [-1.923, 1.11, -5.104], [-3.846, 4.442, -5.104], [-13.462, 1.11, -5.104], [0.0, 4.442, -5.104], [-9.616, 1.11, -5.104], [-11.539, 4.442, -5.104], [-3.846, 2.221, -4.318], [-5.77, 5.552, -4.318], [0.0, 2.221, -4.318], [-1.923, 5.552, -4.318], [-11.539, 2.221, -4.318], [-13.462, 5.552, -4.318], [-7.693, 2.221, -4.318], [-9.616, 5.552, -4.318], [-3.846, 2.221, -1.963], [-5.77, 5.552, -1.963], [0.0, 2.221, -1.963], [-1.923, 5.552, -1.963], [-11.539, 2.221, -1.963], [-13.462, 5.552, -1.963], [-7.693, 2.221, -1.963], [-9.616, 5.552, -1.963], [-1.923, 3.331, -1.178], [-3.846, 0.0, -1.178], [-13.462, 3.331, -1.178], [0.0, 6.662, -1.178], [-9.616, 3.331, -1.178], [-11.539, 6.662, -1.178], [-5.77, 3.331, -1.178], [-7.693, 6.662, -1.178], [-1.923, 3.331, 1.178], [-3.846, 6.662, 1.178], [-13.462, 3.331, 1.178], [0.0, 6.662, 1.178], [-9.616, 3.331, 1.178], [-11.539, 6.662, 1.178], [-5.77, 3.331, 1.178], [-7.693, 6.662, 1.178], [0.0, 4.442, 1.963], [-1.923, 1.11, 1.963], [-11.539, 4.442, 1.963], [-13.462, 1.11, 1.963], [-7.693, 4.442, 1.963], [-9.616, 1.11, 1.963], [-3.846, 4.442, 1.963], [-5.77, 1.11, 1.963], [0.0, 4.442, 4.318], [-1.923, 1.11, 4.318], [-11.539, 4.442, 4.318], [-13.462, 1.11, 4.318], [-7.693, 4.442, 4.318], [-9.616, 1.11, 4.318], [-3.846, 4.442, 4.318], [-5.77, 1.11, 4.318], [-13.462, 5.552, 5.104], [0.0, 2.221, 5.104], [-9.616, 5.552, 5.104], [-11.539, 2.221, 5.104], [-5.77, 5.552, 5.104], [-7.693, 2.221, 5.104], [-1.923, 5.552, 5.104], [-3.846, 2.221, 5.104], [-13.465, 5.519, 7.424], [-7.697, 2.198, 7.424], [-1.937, 5.535, 7.443], [-9.637, 5.552, 7.456], [-3.822, 2.206, 7.46], [-11.506, 2.218, 7.481], [-15.38, 2.254, 7.503], [-5.779, 5.567, 7.534], [-15.379, 6.668, 8.11], [-5.78, 3.297, 8.132], [-11.594, 6.631, 8.244], [-9.572, 3.342, 8.255], [-7.772, 6.671, 8.321], [-13.412, 3.333, 8.331], [-3.789, 6.665, 8.341], [-1.95, 3.354, 8.365], [-12.134, 3.17, 10.423], [-8.995, 0.2, 10.424], [-15.46, 0.062, 10.429], [-5.744, 3.26, 10.455], [-3.196, 3.224, 10.514], [-2.606, 0.116, 10.499], [-12.307, 0.164, 10.494], [-8.793, 3.201, 10.496], [-10.564, 5.003, 11.117], [-13.86, 4.766, 11.234], [-1.309, 4.67, 11.289], [-4.477, 5.319, 11.3], [-7.301, 5.243, 11.266], [-15.243, 3.317, 11.383], [-5.914, 6.691, 11.41], [-1.324, 1.851, 11.852], [-10.56, 1.681, 11.795], [-13.855, 1.789, 11.756], [-4.454, 1.49, 11.883], [-7.3, 1.554, 11.817], [-12.142, 6.358, 13.158], [-9.001, 3.655, 13.173], [-10.572, 5.007, 13.179], [-15.241, 6.353, 13.272], [-5.919, 3.652, 13.286], [-2.827, 6.36, 13.344], [-2.955, 3.643, 13.326], [-13.671, 4.989, 13.24], [-1.37, 4.959, 13.305], [-4.406, 5.046, 13.324], [-7.481, 5.02, 13.279], [-9.048, 6.368, 13.238], [-12.097, 3.644, 13.211], [-12.151, 1.673, 13.255], [-2.889, 1.67, 13.336], [-8.991, 1.68, 13.274], [-15.222, 1.643, 13.382], [-5.933, 1.699, 13.418], [-15.208, 3.646, 13.433], [-5.947, 6.356, 13.47], [-10.573, 1.677, 14.689], [-13.634, 1.65, 14.712], [-1.373, 1.668, 14.77], [-4.403, 1.687, 14.795], [-7.517, 1.701, 14.754], [-10.571, 4.995, 15.285], [-13.64, 5.021, 15.319], [-1.357, 5.004, 15.377], [-4.422, 4.974, 15.405], [-7.506, 4.967, 15.366], [-9.044, 4.992, 16.805], [-12.094, 5.002, 16.769], [-15.185, 5.002, 16.796], [-2.895, 4.998, 16.85], [-5.97, 4.993, 16.854], [-9.041, 0.309, 16.787], [-12.099, 0.315, 16.763], [-15.186, 0.314, 16.785], [-2.895, 0.311, 16.822], [-5.967, 0.309, 16.822], [-10.572, 1.669, 16.777], [-13.646, 1.671, 16.771], [-1.345, 1.666, 16.817], [-4.43, 1.668, 16.858], [-7.503, 1.661, 16.828], [-9.041, 3.016, 16.814], [-12.106, 3.022, 16.782], [-15.189, 3.021, 16.8], [-2.885, 3.02, 16.857], [-5.97, 3.016, 16.854], [-10.574, 5.006, 18.266], [-13.636, 5.025, 18.228], [-1.349, 5.028, 18.27], [-4.429, 5.003, 18.334], [-7.507, 4.993, 18.314], [-10.586, 1.638, 18.859], [-13.632, 1.63, 18.826], [-1.357, 1.625, 18.866], [-4.413, 1.637, 18.919], [-7.506, 1.661, 18.9]]}}, {"contact_face": "(101)", "contact_strains_percent": [1.2, -0.3], "area_angstrom2": 115.3, "formula": "N32Si141Ti83", "electron_barrier_eV": 0.33, "hole_barrier_eV": 0.79, "interface_energy_J_per_m2": 1.39, "rough_electron_barriers_at_the_semiconductors_upper_and_lower_faces_from_the_field_in_its_middle_eV": [0.5, 0.16], "depth_of_the_deepest_atom_whose_bonding_differs_from_the_bulks_angstrom": 4.0, "k_mesh": [4, 4, 1], "largest_force_eV_per_angstrom": 0.094, "relaxation_settled": true, "thickest_mixed_layer_angstrom": 1.7, "contact_atoms": 115, "contact_atoms_over_3.6_angstrom_from_the_semiconductors": 65, "structure_from_the_learned_potential": {"lattice_angstrom": [[11.539, 0.0, 0.0], [-5.77, 9.993, 0.0], [-6.077, 1.86, 36.411]], "species": ["Ti", "Ti", "Ti", "Ti", "Ti", "Ti", "Ti", "Ti", "N", "N", "N", "N", "N", "N", "N", "N", "Ti", "Ti", "Ti", "Ti", "Ti", "Ti", "Ti", "Ti", "Ti", "Ti", "Ti", "Ti", "Ti", "Ti", "Ti", "Ti", "Si", "Si", "Si", "Si", "Si", "Si", "Si", "Si", "Si", "Si", "Si", "Si", "Si", "Si", "Si", "Si", "Ti", "Ti", "Si", "Si", "Si", "Si", "Si", "Si", "Si", "Si", "Si", "Si", "Si", "Si", "Si", "Si", "Si", "Si", "Si", "Si", "Si", "Si", "Si", "Si", "Si", "Si", "Si", "Si", "Si", "Si", "Si", "Si", "Si", "Si", "Si", "Si", "Si", "Si", "Si", "Si", "Si", "Si", "Si", "Si", "Si", "Si", "Si", "Si", "Si", "Si", "Si", "Si", "Si", "Si", "Si", "Si", "Si", "Si", "Si", "Si", "Si", "Si", "Si", "Si", "Si", "Si", "Si", "Si", "Si", "Si", "Si", "Si", "Si", "Si", "Si", "Si", "Si", "Si", "Si", "Si", "Si", "Si", "Si", "Si", "Si", "Si", "Si", "Si", "Si", "Si", "Si", "Si", "Si", "Si", "Si", "Si", "Si", "Si", "Si", "Si", "Si", "Si", "Si", "Si", "Si", "Si", "Si", "Si", "Si", "Si", "Ti", "Si", "Si", "Si", "Si", "Si", "Si", "Si", "Si", "Si", "Si", "Si", "Si", "Si", "Si", "Si", "Si", "Si", "Ti", "Ti", "Ti", "Ti", "Ti", "Ti", "Ti", "Ti", "Ti", "Ti", "Ti", "Ti", "Ti", "Ti", "Ti", "Ti", "N", "N", "N", "N", "N", "N", "N", "N", "Ti", "Ti", "Ti", "Ti", "Ti", "Ti", "Ti", "Ti", "Ti", "Ti", "Ti", "Ti", "Ti", "Ti", "Ti", "Ti", "N", "N", "N", "N", "N", "N", "N", "N", "Ti", "Ti", "Ti", "Ti", "Ti", "Ti", "Ti", "Ti", "Ti", "Ti", "Ti", "Ti", "Ti", "Ti", "Ti", "Ti", "N", "N", "N", "N", "N", "N", "N", "N", "Ti", "Ti", "Ti", "Ti", "Ti", "Ti", "Ti", "Ti"], "cartesian_positions_angstrom": [[-1.961, 7.22, -15.117], [0.926, 6.827, -15.116], [6.635, 6.779, -15.065], [0.892, 1.79, -15.07], [3.787, 7.276, -15.068], [6.707, 1.791, -15.049], [3.811, 2.226, -15.054], [9.56, 2.289, -15.049], [-0.349, 8.28, -14.332], [2.576, 5.825, -14.338], [-3.251, 5.773, -14.295], [-0.345, 3.265, -14.311], [8.334, 0.802, -14.288], [2.558, 0.799, -14.278], [5.408, 8.244, -14.283], [5.456, 3.184, -14.218], [1.303, 4.328, -13.752], [4.232, 9.796, -13.659], [-4.577, 9.408, -13.637], [4.173, 4.681, -13.594], [1.274, 9.33, -13.536], [7.036, 4.32, -13.499], [-1.632, 4.702, -13.496], [-1.724, 9.592, -13.387], [-3.239, 7.073, -12.734], [-0.465, 7.102, -12.642], [2.505, 1.896, -12.501], [2.302, 6.772, -12.469], [5.445, 1.992, -12.451], [8.398, 1.792, -12.448], [-0.346, 2.297, -12.438], [5.35, 7.357, -12.352], [2.657, 4.406, -11.572], [3.281, 8.954, -11.499], [0.248, 4.784, -11.501], [5.65, 4.948, -11.357], [-3.69, 9.22, -11.34], [-0.077, 9.292, -11.296], [5.556, 9.989, -11.15], [-2.066, 5.699, -11.036], [3.894, 0.689, -10.675], [6.907, 3.087, -10.674], [9.4, 3.401, -10.645], [7.191, 6.882, -10.528], [3.82, 6.203, -10.509], [7.54, 0.412, -10.478], [1.299, 2.837, -10.426], [0.564, 6.938, -10.415], [4.164, 3.216, -10.061], [-1.898, 7.978, -10.037], [5.709, 9.998, -8.531], [3.85, 0.146, -8.299], [-1.876, 3.347, -8.285], [5.97, 3.292, -8.248], [7.643, 6.726, -8.248], [3.841, 6.629, -8.206], [1.901, 3.24, -8.196], [7.695, 0.064, -8.18], [0.043, 6.702, -8.182], [3.902, 4.404, -7.492], [9.661, 1.132, -7.49], [5.727, 7.851, -7.487], [1.833, 1.028, -7.471], [0.018, 4.46, -7.458], [-1.926, 7.855, -7.464], [7.79, 4.501, -7.448], [1.956, 7.821, -7.439], [5.786, 1.129, -7.405], [7.693, 4.442, -5.104], [5.77, 7.773, -5.104], [9.616, 1.11, -5.104], [0.0, 4.442, -5.104], [-1.923, 7.773, -5.104], [1.923, 1.11, -5.104], [3.846, 4.442, -5.104], [1.923, 7.773, -5.104], [5.77, 1.11, -5.104], [-1.923, 5.552, -4.318], [-3.846, 8.883, -4.318], [0.0, 2.221, -4.318], [1.923, 5.552, -4.318], [0.0, 8.883, -4.318], [3.846, 2.221, -4.318], [5.77, 5.552, -4.318], [3.846, 8.883, -4.318], [7.693, 2.221, -4.318], [-1.923, 5.552, -1.963], [-3.846, 8.883, -1.963], [0.0, 2.221, -1.963], [1.923, 5.552, -1.963], [0.0, 8.883, -1.963], [3.846, 2.221, -1.963], [5.77, 5.552, -1.963], [3.846, 8.883, -1.963], [7.693, 2.221, -1.963], [0.0, 6.662, -1.178], [-1.923, 9.993, -1.178], [1.923, 3.331, -1.178], [3.846, 6.662, -1.178], [1.923, 9.993, -1.178], [5.77, 3.331, -1.178], [-3.846, 6.662, -1.178], [0.0, 0.0, -1.178], [-1.923, 3.331, -1.178], [0.0, 6.662, 1.178], [-1.923, 9.993, 1.178], [1.923, 3.331, 1.178], [3.846, 6.662, 1.178], [1.923, 9.993, 1.178], [5.77, 3.331, 1.178], [-3.846, 6.662, 1.178], [5.77, 9.993, 1.178], [-1.923, 3.331, 1.178], [1.923, 7.773, 1.963], [5.77, 1.11, 1.963], [3.846, 4.442, 1.963], [5.77, 7.773, 1.963], [9.616, 1.11, 1.963], [7.693, 4.442, 1.963], [-1.923, 7.773, 1.963], [1.923, 1.11, 1.963], [0.0, 4.442, 1.963], [1.923, 7.773, 4.318], [5.77, 1.11, 4.318], [3.846, 4.442, 4.318], [5.77, 7.773, 4.318], [9.616, 1.11, 4.318], [7.693, 4.442, 4.318], [-1.923, 7.773, 4.318], [1.923, 1.11, 4.318], [0.0, 4.442, 4.318], [3.846, 8.883, 5.104], [7.693, 2.221, 5.104], [5.77, 5.552, 5.104], [-3.846, 8.883, 5.104], [0.0, 2.221, 5.104], [-1.923, 5.552, 5.104], [0.0, 8.883, 5.104], [3.846, 2.221, 5.104], [1.923, 5.552, 5.104], [-0.05, 2.223, 7.411], [7.675, 2.222, 7.437], [5.818, 5.551, 7.44], [3.92, 2.278, 7.446], [-0.004, 8.873, 7.457], [-1.966, 5.539, 7.46], [-3.843, 8.975, 7.495], [3.793, 8.816, 7.488], [1.925, 5.477, 7.542], [11.432, 0.033, 8.158], [-3.845, 6.75, 8.213], [3.918, 0.085, 8.215], [1.911, 3.201, 8.252], [-0.041, 6.626, 8.227], [3.897, 6.564, 8.304], [7.659, 0.018, 8.299], [9.606, 3.312, 8.318], [5.806, 3.385, 8.391], [7.552, 2.474, 10.104], [10.873, 0.398, 10.393], [4.434, 0.457, 10.483], [-3.85, 7.095, 10.523], [-0.589, 6.275, 10.476], [1.855, 2.598, 10.559], [4.5, 5.965, 10.542], [1.648, 9.954, 10.72], [-1.557, 2.891, 10.736], [1.783, 7.439, 10.85], [8.203, 4.648, 11.365], [0.286, 4.165, 11.321], [5.753, 3.721, 11.398], [3.64, 8.844, 11.451], [3.283, 4.207, 11.479], [-0.322, 8.57, 11.563], [6.166, 8.644, 11.549], [-2.965, 9.176, 11.627], [0.514, 1.217, 12.494], [9.003, 1.306, 12.467], [6.061, 1.222, 12.5], [3.344, 1.675, 12.508], [6.19, 6.194, 12.531], [-2.319, 6.706, 12.524], [3.278, 6.524, 12.699], [0.457, 6.332, 12.733], [1.691, 8.805, 13.452], [-1.252, 4.026, 13.504], [7.358, 3.663, 13.604], [1.666, 3.787, 13.606], [4.555, 4.073, 13.719], [4.616, 9.021, 13.749], [-1.296, 9.104, 13.789], [-4.131, 8.691, 13.815], [9.008, 2.572, 14.242], [6.139, 0.167, 14.356], [0.394, 0.227, 14.384], [6.165, 5.173, 14.372], [3.243, 2.639, 14.371], [3.231, 7.642, 14.414], [0.342, 5.151, 14.406], [-2.526, 7.581, 14.442], [-0.885, 1.643, 15.094], [7.769, 1.16, 15.111], [4.901, 1.644, 15.141], [7.794, 6.118, 15.153], [2.026, 1.188, 15.156], [4.918, 6.623, 15.17], [1.986, 6.195, 15.196], [-0.914, 6.574, 15.202], [3.194, 8.648, 16.203], [-2.578, 8.642, 16.247], [8.964, 3.638, 16.132], [3.188, 3.654, 16.202], [0.311, 9.119, 16.185], [6.073, 9.159, 16.229], [6.088, 4.125, 16.188], [0.304, 4.121, 16.18], [7.718, 0.145, 16.944], [1.959, 0.173, 16.969], [7.735, 5.12, 16.958], [1.948, 5.139, 16.974], [-0.938, 2.639, 16.936], [4.84, 2.646, 16.96], [-0.934, 7.629, 16.989], [4.843, 7.639, 16.971], [6.488, 1.636, 17.71], [0.712, 1.652, 17.72], [6.494, 6.632, 17.715], [0.707, 6.624, 17.741], [9.368, 1.154, 17.7], [3.607, 1.157, 17.73], [-2.163, 6.118, 17.729], [3.598, 6.148, 17.733], [4.78, 8.658, 18.762], [-0.999, 8.633, 18.788], [-0.992, 3.637, 18.768], [4.778, 3.649, 18.767], [1.885, 9.131, 18.768], [-3.876, 9.146, 18.768], [7.67, 4.122, 18.76], [1.894, 4.132, 18.777], [9.301, 0.158, 19.518], [3.537, 0.148, 19.53], [-2.223, 5.113, 19.54], [3.537, 5.142, 19.537], [0.658, 2.644, 19.537], [6.425, 2.645, 19.522], [0.641, 7.628, 19.545], [6.432, 7.643, 19.508], [8.066, 1.639, 20.297], [2.295, 1.633, 20.306], [-3.444, 6.636, 20.264], [2.278, 6.617, 20.321], [-0.596, 1.168, 20.31], [5.192, 1.146, 20.278], [-0.577, 6.116, 20.334], [5.177, 6.161, 20.284]]}, "structure_relaxed_in_r2scan": {"lattice_angstrom": [[11.539, 0.0, 0.0], [-5.77, 9.993, 0.0], [-5.984, 2.007, 36.41]], "species": ["Ti", "Ti", "Ti", "Ti", "Ti", "Ti", "Ti", "Ti", "N", "N", "N", "N", "N", "N", "N", "N", "Ti", "Ti", "Ti", "Ti", "Ti", "Ti", "Ti", "Ti", "Ti", "Ti", "Ti", "Ti", "Ti", "Ti", "Ti", "Ti", "Si", "Si", "Si", "Si", "Si", "Si", "Si", "Si", "Si", "Si", "Si", "Si", "Si", "Si", "Si", "Si", "Ti", "Ti", "Si", "Si", "Si", "Si", "Si", "Si", "Si", "Si", "Si", "Si", "Si", "Si", "Si", "Si", "Si", "Si", "Si", "Si", "Si", "Si", "Si", "Si", "Si", "Si", "Si", "Si", "Si", "Si", "Si", "Si", "Si", "Si", "Si", "Si", "Si", "Si", "Si", "Si", "Si", "Si", "Si", "Si", "Si", "Si", "Si", "Si", "Si", "Si", "Si", "Si", "Si", "Si", "Si", "Si", "Si", "Si", "Si", "Si", "Si", "Si", "Si", "Si", "Si", "Si", "Si", "Si", "Si", "Si", "Si", "Si", "Si", "Si", "Si", "Si", "Si", "Si", "Si", "Si", "Si", "Si", "Si", "Si", "Si", "Si", "Si", "Si", "Si", "Si", "Si", "Si", "Si", "Si", "Si", "Si", "Si", "Si", "Si", "Si", "Si", "Si", "Si", "Si", "Si", "Si", "Si", "Si", "Si", "Si", "Ti", "Si", "Si", "Si", "Si", "Si", "Si", "Si", "Si", "Si", "Si", "Si", "Si", "Si", "Si", "Si", "Si", "Si", "Ti", "Ti", "Ti", "Ti", "Ti", "Ti", "Ti", "Ti", "Ti", "Ti", "Ti", "Ti", "Ti", "Ti", "Ti", "Ti", "N", "N", "N", "N", "N", "N", "N", "N", "Ti", "Ti", "Ti", "Ti", "Ti", "Ti", "Ti", "Ti", "Ti", "Ti", "Ti", "Ti", "Ti", "Ti", "Ti", "Ti", "N", "N", "N", "N", "N", "N", "N", "N", "Ti", "Ti", "Ti", "Ti", "Ti", "Ti", "Ti", "Ti", "Ti", "Ti", "Ti", "Ti", "Ti", "Ti", "Ti", "Ti", "N", "N", "N", "N", "N", "N", "N", "N", "Ti", "Ti", "Ti", "Ti", "Ti", "Ti", "Ti", "Ti"], "cartesian_positions_angstrom": [[-2.003, 7.129, -15.116], [0.877, 6.72, -15.118], [6.591, 6.699, -15.053], [0.85, 1.703, -15.076], [3.732, 7.228, -15.06], [6.632, 1.697, -15.017], [3.752, 2.172, -15.045], [9.5, 2.195, -15.028], [-0.389, 8.191, -14.366], [2.518, 5.722, -14.394], [-3.299, 5.67, -14.311], [-0.381, 3.178, -14.322], [8.272, 0.711, -14.271], [2.514, 0.706, -14.305], [5.357, 8.194, -14.297], [5.41, 3.15, -14.262], [1.32, 4.183, -13.731], [4.198, 9.743, -13.609], [-4.599, 9.3, -13.664], [4.183, 4.717, -13.728], [1.266, 9.17, -13.604], [6.986, 4.246, -13.472], [-1.654, 4.62, -13.515], [-1.693, 9.557, -13.425], [-3.263, 6.964, -12.762], [-0.496, 7.03, -12.674], [2.422, 1.699, -12.495], [2.252, 6.612, -12.528], [5.254, 2.088, -12.445], [8.29, 1.723, -12.459], [-0.43, 2.226, -12.468], [5.338, 7.252, -12.409], [2.872, 4.26, -11.623], [3.292, 8.719, -11.454], [0.285, 4.739, -11.519], [5.415, 4.818, -11.358], [-3.711, 9.071, -11.367], [0.001, 9.208, -11.341], [5.586, 9.92, -11.197], [-2.031, 5.633, -11.044], [3.896, 0.533, -10.725], [6.792, 3.034, -10.644], [9.3, 3.337, -10.66], [7.198, 6.719, -10.562], [3.707, 6.329, -10.499], [7.66, 0.262, -10.44], [1.313, 2.826, -10.473], [0.586, 6.849, -10.439], [4.085, 2.955, -9.947], [-1.883, 7.921, -10.044], [5.697, 9.977, -8.57], [3.848, 0.18, -8.334], [-1.896, 3.323, -8.308], [5.984, 3.325, -8.23], [7.643, 6.713, -8.27], [3.829, 6.653, -8.203], [1.88, 3.275, -8.202], [7.694, 0.057, -8.14], [0.024, 6.7, -8.204], [3.895, 4.422, -7.486], [9.668, 1.122, -7.476], [5.738, 7.841, -7.492], [1.823, 1.051, -7.494], [-0.01, 4.467, -7.471], [-1.936, 7.893, -7.47], [7.808, 4.512, -7.437], [1.929, 7.81, -7.425], [5.78, 1.15, -7.404], [7.693, 4.442, -5.104], [5.77, 7.773, -5.104], [9.616, 1.11, -5.104], [0.0, 4.442, -5.104], [-1.923, 7.773, -5.104], [1.923, 1.11, -5.104], [3.846, 4.442, -5.104], [1.923, 7.773, -5.104], [5.77, 1.11, -5.104], [-1.923, 5.552, -4.318], [-3.846, 8.883, -4.318], [0.0, 2.221, -4.318], [1.923, 5.552, -4.318], [0.0, 8.883, -4.318], [3.846, 2.221, -4.318], [5.77, 5.552, -4.318], [3.846, 8.883, -4.318], [7.693, 2.221, -4.318], [-1.923, 5.552, -1.963], [-3.846, 8.883, -1.963], [0.0, 2.221, -1.963], [1.923, 5.552, -1.963], [0.0, 8.883, -1.963], [3.846, 2.221, -1.963], [5.77, 5.552, -1.963], [3.846, 8.883, -1.963], [7.693, 2.221, -1.963], [0.0, 6.662, -1.178], [-1.923, 9.993, -1.178], [1.923, 3.331, -1.178], [3.846, 6.662, -1.178], [1.923, 9.993, -1.178], [5.77, 3.331, -1.178], [-3.846, 6.662, -1.178], [0.0, 0.0, -1.178], [-1.923, 3.331, -1.178], [0.0, 6.662, 1.178], [-1.923, 9.993, 1.178], [1.923, 3.331, 1.178], [3.846, 6.662, 1.178], [1.923, 9.993, 1.178], [5.77, 3.331, 1.178], [-3.846, 6.662, 1.178], [5.77, 9.993, 1.178], [-1.923, 3.331, 1.178], [1.923, 7.773, 1.963], [5.77, 1.11, 1.963], [3.846, 4.442, 1.963], [5.77, 7.773, 1.963], [9.616, 1.11, 1.963], [7.693, 4.442, 1.963], [-1.923, 7.773, 1.963], [1.923, 1.11, 1.963], [0.0, 4.442, 1.963], [1.923, 7.773, 4.318], [5.77, 1.11, 4.318], [3.846, 4.442, 4.318], [5.77, 7.773, 4.318], [9.616, 1.11, 4.318], [7.693, 4.442, 4.318], [-1.923, 7.773, 4.318], [1.923, 1.11, 4.318], [0.0, 4.442, 4.318], [3.846, 8.883, 5.104], [7.693, 2.221, 5.104], [5.77, 5.552, 5.104], [-3.846, 8.883, 5.104], [0.0, 2.221, 5.104], [-1.923, 5.552, 5.104], [0.0, 8.883, 5.104], [3.846, 2.221, 5.104], [1.923, 5.552, 5.104], [-0.05, 2.225, 7.41], [7.659, 2.226, 7.415], [5.79, 5.562, 7.443], [3.909, 2.243, 7.434], [0.011, 8.873, 7.467], [-1.938, 5.559, 7.454], [-3.838, 8.966, 7.505], [3.798, 8.818, 7.5], [1.923, 5.467, 7.541], [11.44, 0.036, 8.181], [-3.843, 6.733, 8.224], [3.928, 0.06, 8.26], [1.916, 3.186, 8.258], [-0.016, 6.637, 8.269], [3.87, 6.566, 8.356], [7.668, 0.027, 8.308], [9.597, 3.333, 8.286], [5.78, 3.372, 8.316], [7.514, 2.518, 10.08], [10.928, 0.45, 10.43], [4.471, 0.48, 10.538], [-3.796, 7.149, 10.536], [-0.643, 6.262, 10.51], [1.876, 2.541, 10.547], [4.554, 5.85, 10.578], [1.669, 10.027, 10.731], [-1.635, 3.059, 10.697], [1.869, 7.477, 10.735], [8.205, 4.716, 11.393], [0.335, 4.156, 11.309], [5.789, 3.812, 11.369], [3.655, 8.946, 11.446], [3.16, 4.272, 11.529], [-0.233, 8.569, 11.544], [6.156, 8.638, 11.568], [-2.991, 9.213, 11.609], [0.532, 1.253, 12.542], [9.072, 1.415, 12.47], [6.116, 1.31, 12.514], [3.344, 1.72, 12.543], [6.232, 6.213, 12.568], [-2.291, 6.771, 12.571], [3.356, 6.638, 12.718], [0.568, 6.311, 12.703], [1.706, 8.857, 13.468], [-1.209, 4.128, 13.503], [7.389, 3.71, 13.639], [1.67, 3.768, 13.66], [4.575, 4.144, 13.703], [4.617, 9.136, 13.77], [-1.267, 9.203, 13.751], [-4.114, 8.701, 13.816], [9.066, 2.665, 14.242], [6.184, 0.232, 14.352], [0.434, 0.258, 14.404], [6.193, 5.214, 14.392], [3.285, 2.688, 14.397], [3.276, 7.712, 14.427], [0.382, 5.201, 14.409], [-2.469, 7.664, 14.438], [-0.84, 1.711, 15.071], [7.825, 1.23, 15.081], [4.94, 1.701, 15.127], [7.836, 6.184, 15.144], [2.063, 1.228, 15.146], [4.955, 6.679, 15.17], [2.035, 6.246, 15.176], [-0.852, 6.65, 15.173], [3.247, 8.715, 16.202], [-2.52, 8.713, 16.229], [9.014, 3.71, 16.12], [3.243, 3.727, 16.2], [0.367, 9.178, 16.168], [6.127, 9.2, 16.221], [6.134, 4.178, 16.191], [0.358, 4.179, 16.188], [7.764, 0.21, 16.932], [2.005, 0.227, 16.972], [7.778, 5.179, 16.955], [1.996, 5.202, 16.977], [-0.891, 2.698, 16.928], [4.883, 2.705, 16.961], [-0.878, 7.696, 16.981], [4.884, 7.698, 16.972], [6.532, 1.696, 17.697], [0.753, 1.704, 17.718], [6.53, 6.682, 17.706], [0.753, 6.683, 17.724], [9.404, 1.221, 17.684], [3.644, 1.219, 17.721], [-2.123, 6.191, 17.7], [3.636, 6.212, 17.733], [4.826, 8.723, 18.752], [-0.947, 8.698, 18.779], [-0.939, 3.711, 18.762], [4.821, 3.713, 18.777], [1.933, 9.186, 18.754], [-3.825, 9.196, 18.771], [7.721, 4.178, 18.751], [1.935, 4.187, 18.781], [9.343, 0.213, 19.504], [3.582, 0.212, 19.521], [-2.175, 5.174, 19.52], [3.575, 5.198, 19.539], [0.697, 2.706, 19.539], [6.475, 2.703, 19.508], [0.694, 7.69, 19.535], [6.468, 7.693, 19.495], [8.104, 1.685, 20.289], [2.331, 1.696, 20.308], [-3.407, 6.683, 20.241], [2.324, 6.663, 20.328], [-0.559, 1.237, 20.303], [5.23, 1.22, 20.275], [-0.522, 6.179, 20.302], [5.209, 6.227, 20.294]]}}], "notes_on_the_results": {"notes": ["in 1 of its 2 cells the two crystals have mixed, so the interface isn't abrupt: the barrier there is that of the mixed layer found, and not of the contact's own crystal and face, and the interface energy includes the heat of that reaction, as far as this thin cell and short search let it go", "the search could add or remove atoms at the chemical potentials given, as if from a reservoir, and the interface energy includes what that gained; had the two crystals been their only source, with pure elements left over, the same cells would give 1.87 J/m², or less if those elements reacted in turn"]}, "run_times": ["structure search with the learned potential PET-MAD, 7 runs (167 to 256 atoms): 678 to 1,751 s each on 16 vCPUs (AMD EPYC, Intel Xeon).", "r²SCAN relaxation in our DFT code, 2 runs (216 to 256 atoms): 393 to 846 s each on 16 vCPUs (AMD EPYC).", "r²SCAN single point in our DFT code (216 atoms): 1,533 s on 16 vCPUs (AMD EPYC).", "r²SCAN single point in our DFT code (256 atoms): 376 s on 60 vCPUs (AMD EPYC)."]}